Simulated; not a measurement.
{"material": "amorphous Si₅₂Al₄₈ oxynitride with 18% N", "family": "silicate glasses and oxynitrides", "design": {"base": "Si", "second": "Al", "second_percent": 48, "third": null, "third_percent": 0, "fourth": null, "fourth_percent": 0, "nitrogen": 18}, "nominal_atomic_percent": {"Al": 18.36, "N": 11.12, "O": 50.64, "Si": 19.89}, "method": "One cell of this glass, which learned potentials quenched from the melt and DFT then relaxed. One cell's values scatter about the glass's. Springs kept the hot anions from pairing. So fast a quench leaves more disorder than a real glass has, and the composition may really crystallise or unmix. VASP then calculated the cells in r²SCAN+rVV10 at one k-point, without spin. A cell counts as relaxed if no force is over 0.15 eV/Å. A learned potential proposes how the ions follow a strain or a field, and directions in which it slides are pinned. That can leave one cell's modulus a fifth too high. The moduli are Voigt's averages, an upper bound. Neighbours are counted within 1.32 times the cation's usual distance to its three nearest anions, and their means are over the cations. The mean bond length averages each kind of bond's median. The formation energy is from the elements' crystals and molecules, whose runs had their own cutoff and k-meshes, with no correction. The electrons' responses are plain r²SCAN's. The spectrum is of independent electrons on a finer mesh, with the empty bands raised by HSE06's shift. Tauc's line is fitted where α is 30,000 to 200,000 per cm, and no gap is given where it ends well below the cells' lowest transitions. The index is at 633 nm, from ε∞ in a finite field, with that spectrum's dispersion.", "check_against_measurements": {"summary": "Against measurements on dense films and bulk glasses of oxides and oxynitrides, this method's mean error, and its root-mean-square error in a change, were: density 1% low and 5% (45 cases); Young's modulus 18% low and 21% (29 cases); index 1% high and 3% (34 cases); dielectric constant κ 3% low and 37% (76 cases); Tauc gap 13% low and 23% (31 cases, and 1 with no value). Over amorphous materials of all sorts, they were 1% high and 2% for 50 bond lengths, and 1% high and 13% for 53 coordination numbers. No formation energy or thermal conductivity was compared.", "properties": {"density": {"bar": "met", "least_change_taken_as_resolved": "12%"}, "Young's modulus": {"bar": "missed, with an error in a change of 21% (23% among films), against a bar of 11% and 64% for predicting no change", "least_change_taken_as_resolved": "26%"}, "refractive index": {"bar": "missed, with an error in a change of 4.1% among films, against a bar of 3.5% and 19% for predicting no change", "least_change_taken_as_resolved": "7%"}, "dielectric constant κ": {"bar": "missed, with an error in a change of 37% (45% among films), against a bar of 15% and 90% for predicting no change", "least_change_taken_as_resolved": "57%"}, "Tauc gap": {"bar": "missed, with an error in a change of 23%, against a bar of 9% and 39% for predicting no change", "least_change_taken_as_resolved": "26%"}, "mean bond length": {"bar": "missed, with an error in a change of 2.7% among films, against a bar of 2% and 22% for predicting no change", "least_change_taken_as_resolved": "4%"}, "mean coordination number": {"bar": "missed, with an error in a change of 13% (15% among films), against a bar of 10% and 69% for predicting no change", "least_change_taken_as_resolved": "17%"}}}, "atoms_in_the_cell": {"Al": 19, "N": 11, "O": 52, "Si": 20}, "density_g_per_cm3": 2.744, "youngs_modulus_gpa": 101.545, "mean_coordination": 4.128, "mean_bond_length_angstrom": 1.732, "formation_energy_ev_per_atom": -2.66, "static_dielectric_constant": 6.677, "refractive_index": 1.655, "tauc_gap_ev": 5.544, "bulk_modulus_gpa": 69.298, "shear_modulus_gpa": 40.431, "electronic_dielectric_constant": 2.695, "hse06_gap_between_levels_at_gamma_ev": 4.571, "failures": [], "structure_from_the_learned_potential": {"cubic_cell_side_angstrom": 10.84, "positions_angstrom": {"Al": [[6.419, 9.136, 2.866], [6.59, 1.345, 3.712], [1.119, 9.425, 0.275], [1.321, 10.255, 8.187], [4.831, 3.714, 6.849], [0.714, 7.87, 2.92], [5.17, 8.143, 5.602], [9.399, 2.888, 10.253], [8.105, 9.317, 4.873], [9.154, 1.0, 5.093], [7.747, 0.466, 0.877], [7.471, 4.181, 4.857], [2.474, 6.614, 1.138], [0.372, 9.483, 5.686], [8.836, 6.098, 9.424], [0.625, 4.523, 10.412], [9.263, 8.288, 1.511], [1.826, 2.237, 9.739], [1.042, 2.016, 6.765]], "N": [[1.593, 10.719, 6.31], [2.401, 7.209, 2.841], [0.174, 9.676, 9.597], [8.72, 7.665, 5.379], [8.111, 8.41, 2.951], [4.589, 5.125, 8.072], [7.291, 0.62, 5.277], [0.958, 5.568, 0.968], [8.84, 7.679, 10.502], [10.089, 6.708, 2.839], [0.228, 8.156, 6.984]], "O": [[3.576, 8.953, 5.212], [2.165, 4.057, 9.556], [6.876, 0.661, 10.251], [6.681, 6.741, 0.9], [1.864, 5.957, 8.022], [8.88, 9.974, 0.56], [3.064, 3.428, 7.188], [4.457, 7.492, 9.359], [2.34, 8.092, 10.836], [1.197, 8.67, 4.381], [8.587, 2.1, 0.992], [1.364, 1.232, 8.403], [8.464, 9.915, 8.73], [2.623, 2.617, 2.804], [0.141, 3.472, 7.561], [1.529, 2.592, 5.19], [5.718, 7.498, 7.078], [0.892, 4.544, 3.527], [7.902, 5.564, 3.95], [6.89, 0.083, 2.414], [6.479, 8.981, 10.0], [6.837, 6.423, 9.25], [6.233, 10.64, 7.766], [4.995, 1.932, 3.849], [7.497, 2.939, 3.4], [5.841, 2.333, 6.933], [4.264, 0.766, 1.721], [4.081, 6.122, 0.761], [9.633, 4.712, 10.099], [2.352, 6.743, 5.677], [8.473, 3.615, 6.157], [3.35, 4.452, 4.438], [10.007, 1.559, 6.492], [9.686, 10.155, 5.046], [6.295, 9.086, 4.667], [0.122, 8.827, 1.582], [4.477, 0.289, 6.077], [2.745, 9.297, 8.485], [8.738, 2.585, 8.685], [10.75, 5.879, 6.086], [9.667, 4.086, 2.104], [8.961, 6.475, 7.819], [3.361, 1.689, 10.276], [5.722, 4.497, 5.333], [5.157, 8.149, 2.255], [9.606, 1.643, 3.496], [1.946, 10.834, 0.764], [4.475, 6.835, 4.639], [4.183, 9.939, 10.539], [2.938, 0.267, 3.952], [0.3, 2.741, 10.576], [5.413, 5.398, 2.813]], "Si": [[4.702, 5.268, 4.248], [9.477, 2.955, 7.274], [2.914, 4.701, 8.213], [0.019, 5.22, 2.351], [5.351, 6.592, 8.351], [8.677, 6.956, 3.829], [9.437, 9.351, 9.889], [5.252, 6.612, 1.716], [9.726, 7.085, 6.571], [5.984, 0.801, 6.495], [2.733, 7.674, 4.407], [8.936, 2.734, 2.542], [3.456, 0.4, 0.37], [3.076, 10.577, 5.472], [2.04, 3.537, 4.033], [1.176, 6.699, 6.739], [3.674, 1.415, 3.079], [6.938, 10.335, 9.158], [3.478, 8.696, 9.755], [7.08, 7.573, 10.429]]}}, "structure_relaxed_by_dft": {"cubic_cell_side_angstrom": 10.763, "positions_angstrom": {"Al": [[6.347, 9.091, 2.831], [6.538, 1.349, 3.693], [1.126, 9.496, 0.242], [1.356, 10.271, 8.145], [4.754, 3.639, 6.792], [0.723, 7.87, 2.9], [5.148, 8.06, 5.568], [9.322, 2.84, 10.211], [8.036, 9.31, 4.835], [9.153, 1.037, 5.097], [7.673, 0.466, 0.857], [7.426, 4.172, 4.834], [2.45, 6.593, 1.11], [0.343, 9.384, 5.713], [8.747, 6.004, 9.315], [0.616, 4.463, 10.28], [9.24, 8.271, 1.489], [1.875, 2.074, 9.903], [1.17, 2.22, 6.838]], "N": [[1.582, 10.601, 6.3], [2.384, 7.148, 2.832], [0.172, 9.648, 9.49], [8.637, 7.641, 5.321], [8.051, 8.411, 2.903], [4.523, 5.025, 8.021], [7.264, 0.612, 5.251], [0.933, 5.572, 0.885], [8.814, 7.606, 10.384], [10.007, 6.73, 2.752], [0.171, 8.027, 6.976]], "O": [[3.557, 8.86, 5.19], [2.18, 3.941, 9.567], [6.787, 0.643, 10.161], [6.673, 6.637, 0.92], [1.789, 5.849, 8.041], [8.813, 9.911, 0.511], [2.95, 3.346, 7.137], [4.41, 7.407, 9.287], [2.358, 8.15, 0.056], [1.176, 8.559, 4.416], [8.509, 2.081, 0.994], [1.446, 1.292, 8.4], [8.381, 9.828, 8.611], [2.552, 2.57, 2.747], [0.115, 3.547, 7.615], [1.455, 2.6, 5.152], [5.7, 7.382, 7.029], [0.865, 4.541, 3.447], [7.847, 5.545, 3.907], [6.815, 0.103, 2.387], [6.444, 8.869, 9.931], [6.779, 6.308, 9.211], [6.119, 10.486, 7.695], [4.93, 1.921, 3.817], [7.426, 2.94, 3.38], [5.789, 2.288, 6.921], [4.19, 0.663, 1.735], [4.042, 6.059, 0.721], [9.541, 4.646, 10.028], [2.363, 6.663, 5.723], [8.412, 3.589, 6.13], [3.305, 4.385, 4.407], [10.006, 1.588, 6.502], [9.632, 10.106, 5.036], [6.227, 9.035, 4.625], [0.174, 8.912, 1.598], [4.428, 0.298, 5.998], [2.748, 9.257, 8.42], [8.653, 2.516, 8.652], [10.663, 5.794, 5.982], [9.558, 4.105, 2.056], [8.818, 6.31, 7.689], [3.614, 1.82, 10.152], [5.675, 4.433, 5.307], [5.114, 8.073, 2.21], [9.562, 1.678, 3.489], [1.959, 0.276, 0.341], [4.447, 6.757, 4.603], [4.252, 9.885, 10.422], [2.862, 0.23, 3.92], [0.291, 2.691, 10.576], [5.357, 5.301, 2.771]], "Si": [[4.665, 5.189, 4.213], [9.41, 2.943, 7.264], [2.863, 4.602, 8.221], [0.003, 5.231, 2.265], [5.306, 6.486, 8.301], [8.595, 6.955, 3.768], [9.372, 9.273, 9.761], [5.217, 6.529, 1.686], [9.613, 6.985, 6.491], [5.936, 0.766, 6.447], [2.706, 7.572, 4.417], [8.867, 2.744, 2.524], [3.608, 0.484, 0.251], [3.024, 10.47, 5.449], [1.977, 3.512, 3.974], [1.134, 6.599, 6.732], [3.61, 1.379, 3.064], [6.859, 10.229, 9.079], [3.485, 8.65, 9.679], [7.06, 7.477, 10.375]]}}, "run_times": ["melt and quench on the learned potential PET-MAD-S 1.6 (with VASP's single points, to correct its pressure), 6 runs (97 to 102 atoms): 6,521 to 7,979 s each on 4 vCPUs (AMD EPYC).", "r²SCAN+rVV10 relaxation in VASP, 6 runs (97 to 102 atoms): 203 to 637 s each on 16 vCPUs (AMD EPYC, Intel Xeon).", "r²SCAN response to a field in VASP, 4 runs (97 to 102 atoms): 725 to 1,443 s each on 16 vCPUs (AMD EPYC).", "r²SCAN+rVV10 force constants in VASP, 4 runs (97 to 102 atoms): 359 to 682 s each on 16 vCPUs (AMD EPYC).", "r²SCAN+rVV10 elastic constants in VASP, 6 runs (97 to 102 atoms): 647 to 1,624 s each on 16 vCPUs (AMD EPYC).", "HSE06 levels in VASP, 4 runs (97 to 102 atoms): 101 to 143 s each on 16 vCPUs (AMD EPYC).", "r²SCAN optical spectrum in VASP, 4 runs (97 to 102 atoms): 434 to 739 s each on 16 vCPUs (AMD EPYC, Intel Xeon)."]}